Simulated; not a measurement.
{"material": "amorphous SiO₂/largely crystalline HfO₂ with an oxide layer of 75% Al and 25% Nb", "family": "dipole layers between amorphous silica and largely crystalline hafnia", "design": {"dopant": "Nb", "codopant": "Al", "share": 75}, "added_cations_1e14_per_cm2": {"Al": 5.44, "Nb": 1.81}, "method": "Learned potentials made this structure. NEP89 quenched the two films, and PET-MAD relaxed them, and then, with every mass set to 25 u, melted the middle of the stack at 5000 K, held it at 3200 K for 4.5 ps, cooled it to 1400 K in 9 ps and then to 100 K, and relaxed it. r²SCAN at 500 eV (PAW, Γ point, dipole correction) then relaxed it for up to 12 steps, towards 0.12 eV/Å. Atoms tagged 0 stayed where the potentials put them, and those tagged 2 moved as one body. The undoped stacks' and crystalline oxides' values were calculated beforehand in the DFT code, with the same PAW files. A threshold shift is the vacuum step of a blank, which is the same stack with a layer of HfO₂, less this stack's.", "check_against_measurements": "This method missed its check: for six elements, differences between mean shifts were 0.32 V off, where 0.25 was allowed and predicting no change gives 0.44. That supports a large change's direction, and not its size. The other quantities are unchecked. Measured with Al alone, in other stacks: +40 mV for each 10¹⁴/cm² (Suarez-Segovia et al., IEEE Electron Device Letters), and +0.12 V for 0.56 nm of its oxide (Zheng et al., IEEE Transactions on Electron Devices, 2022). No measured shift was compared for Nb.", "limits": "There is no silicon channel, gate metal or fixed charge, and the layer was put at the interface by hand. The potentials have no explicit long-range electrostatics. PET-MAD's energies favour large dipoles more than r²SCAN's do, so it probably exaggerates differences between layers. The slab's free faces can set its gap. The melt's height is fixed by an assumed volume for each oxide, which the added thickness mostly repeats.", "note": "This is one small glass. Its step scatters from glass to glass by 0.6 to 1.2 V, depending on the layer, so only the mean of many is a prediction. A state's shares are as the DFT code divides it among the atoms, and another division would give other shares.", "zero_of_the_shifts": "The blank only adds HfO₂ to HfO₂, which should shift nothing, yet its vacuum step lies 0.26 ± 0.05 V from that of the stack with no layer, for an unknown cause. So the zero of these shifts is unsure by about that much, and those from the blank were mostly more negative than the measured ones.", "threshold_shift_of_all_cells_V": {"mean": 0.291, "standard_error": 0.074, "cells": 128, "mean_from_the_stack_with_no_layer": 0.556}, "r2SCAN": {"vacuum_step_hafnia_less_silica_eV": -2.343, "slab_gap_eV": 2.762, "highest_filled_state_shares": {"Si": 0.01, "O": 0.96, "Hf": 0.0, "Al": 0.03, "Nb": 0.0}, "lowest_empty_state_shares": {"Si": 0.0, "O": 0.33, "Hf": 0.06, "Al": 0.0, "Nb": 0.6}, "threshold_shift_V": 0.649, "largest_force_left_eV_per_angstrom": 0.069, "dopants": {"Al": {"effective_coordination_number": 4.01, "oxygen_bond_angstrom": 1.782, "share_of_its_oxygens_on_Si": 0.44, "share_of_its_oxygens_on_Hf": 0.44}, "Nb": {"effective_coordination_number": 4.55, "oxygen_bond_angstrom": 1.921, "share_of_its_oxygens_on_Si": 0.2, "share_of_its_oxygens_on_Hf": 0.6}}, "Si_O_Si_bridges": 41, "oxygens_on_one_Si": 13, "O_O_bonds": 0}, "structure_from_the_learned_potentials": {"cell_angstrom": [10.5, 10.5, 29.0], "elements": "Si O O O O O Si O O O O O Si Si O Si O O O Si O O O Si O Si Si Si O O Si Si O Si Si Si O O O Si Si O Si O O Si O O O O O Si O Si O O O O Si O Si O Si O O O O O O O O O O O O O O O Hf Hf O O O O O Hf Hf Hf Hf O O O O O O O Hf O Hf Hf O Hf O Hf Hf O O O O O Hf O O O O O O Hf O O O Hf O O Hf Hf O Hf O O Hf O Hf Hf O Hf O O O O O O Hf Hf O O O O Al Nb O Al Al Al Al Al O O O O O O O O Nb O", "tags": "1101111100111111100001001000011101100010000010000010101010100010111001111112221212212121112122112122222122211121121221121211111222122122111222111111111111111111111111", "positions_angstrom": [[10.02, 3.048, 11.393], [9.703, 7.943, 14.085], [5.498, 1.942, 7.839], [4.66, 10.009, 11.151], [4.97, 7.557, 11.838], [3.448, 8.0, 9.867], [2.461, 6.787, 9.475], [1.13, 1.13, 15.013], [8.62, 5.064, 6.74], [3.021, 6.167, 8.046], [0.671, 4.072, 11.959], [8.758, 3.997, 10.992], [4.795, 8.537, 10.551], [6.124, 6.699, 12.497], [1.675, 9.324, 13.715], [9.016, 9.139, 15.242], [6.774, 5.684, 11.39], [2.45, 4.68, 5.836], [6.457, 4.384, 8.068], [3.416, 8.642, 6.3], [3.221, 0.674, 7.479], [8.313, 5.918, 9.252], [1.993, 8.897, 7.096], [6.089, 3.212, 7.017], [7.874, 8.628, 16.199], [8.752, 9.887, 7.362], [2.376, 6.126, 6.531], [6.188, 8.374, 7.851], [5.011, 3.895, 6.014], [3.937, 1.627, 9.923], [1.042, 7.828, 13.965], [4.816, 1.121, 11.176], [9.232, 0.253, 6.062], [8.293, 5.521, 10.808], [8.647, 6.793, 13.316], [0.744, 7.982, 7.623], [3.233, 3.182, 7.832], [9.786, 8.64, 7.534], [1.027, 7.496, 9.148], [7.53, 5.58, 7.855], [8.826, 3.444, 6.641], [0.48, 1.343, 7.679], [0.002, 1.269, 6.12], [3.533, 9.895, 5.27], [2.296, 5.711, 10.67], [3.462, 3.5, 6.233], [7.404, 2.807, 6.169], [4.726, 8.61, 7.234], [8.807, 0.345, 8.681], [3.287, 2.171, 5.326], [2.662, 9.667, 16.141], [3.953, 1.818, 8.381], [4.979, 8.443, 15.643], [2.821, 0.724, 5.873], [2.896, 4.85, 13.181], [9.991, 2.781, 5.713], [4.096, 1.876, 12.363], [9.069, 2.975, 8.183], [2.222, 10.492, 14.782], [6.768, 6.92, 7.433], [9.789, 1.638, 8.74], [0.836, 6.633, 6.693], [1.754, 5.3, 12.163], [7.237, 9.408, 7.187], [6.42, 1.469, 11.266], [10.484, 2.146, 10.107], [9.191, 6.464, 11.811], [3.229, 7.18, 5.619], [1.272, 0.677, 5.359], [8.266, 5.476, 14.152], [5.646, 5.673, 13.671], [6.019, 8.471, 9.47], [0.997, 5.294, 19.924], [8.944, 5.319, 20.097], [1.078, 1.826, 20.008], [10.058, 5.326, 23.681], [2.001, 5.331, 23.72], [7.569, 3.583, 21.912], [4.858, 10.278, 16.225], [0.853, 0.076, 23.301], [8.992, 1.887, 19.962], [10.095, 3.575, 21.723], [2.002, 8.825, 23.72], [6.05, 6.826, 17.807], [4.802, 5.337, 23.662], [10.155, 0.073, 19.562], [3.433, 8.83, 22.186], [10.275, 3.597, 19.621], [2.341, 5.257, 18.399], [6.257, 0.711, 13.978], [4.804, 1.837, 23.664], [0.778, 8.847, 18.972], [10.095, 7.077, 21.724], [4.844, 7.082, 21.703], [0.804, 0.812, 17.83], [6.178, 1.677, 19.504], [8.686, 5.333, 22.208], [3.692, 0.756, 14.69], [8.685, 1.833, 22.208], [0.853, 7.078, 23.302], [7.571, 7.085, 21.912], [6.094, 0.085, 23.295], [4.803, 8.835, 23.66], [1.598, 8.278, 17.171], [0.854, 3.577, 23.303], [2.315, 0.077, 21.902], [4.843, 3.58, 21.707], [8.518, 0.019, 18.334], [8.874, 3.75, 18.152], [3.657, 5.424, 19.957], [6.095, 3.584, 23.295], [8.167, 9.836, 11.68], [3.389, 7.242, 17.885], [7.243, 5.335, 23.725], [3.677, 1.807, 20.096], [2.317, 3.58, 21.905], [10.058, 8.834, 23.68], [7.572, 8.727, 18.301], [3.693, 0.65, 17.921], [2.005, 1.827, 23.72], [6.321, 8.625, 19.946], [6.095, 7.085, 23.292], [6.17, 5.325, 19.942], [0.834, 6.524, 17.825], [4.911, 7.192, 19.62], [7.542, 5.318, 18.519], [6.431, 1.228, 16.522], [3.434, 1.83, 22.188], [7.246, 1.836, 23.73], [7.567, 0.087, 21.914], [5.118, 3.509, 19.555], [7.243, 8.836, 23.726], [3.433, 5.332, 22.188], [4.923, 10.486, 19.579], [2.314, 7.08, 21.901], [8.685, 8.836, 22.206], [9.033, 8.795, 20.077], [8.621, 10.484, 14.405], [1.166, 6.738, 12.795], [4.842, 0.083, 21.707], [10.063, 1.827, 23.676], [10.093, 0.074, 21.721], [10.243, 7.038, 19.566], [7.703, 2.004, 18.075], [3.585, 3.5, 18.212], [5.748, 9.672, 17.91], [1.433, 7.308, 15.402], [3.718, 8.856, 20.064], [4.868, 1.826, 13.872], [2.338, 1.94, 18.572], [7.274, 7.648, 13.144], [4.703, 7.015, 16.576], [10.47, 0.839, 16.265], [7.607, 1.376, 15.191], [4.146, 4.895, 14.356], [6.896, 4.28, 14.118], [1.192, 3.513, 18.055], [10.359, 9.493, 16.125], [7.716, 2.79, 14.164], [5.191, 3.449, 14.468], [8.699, 7.008, 18.228], [3.983, 5.589, 15.923], [6.402, 3.7, 17.958], [8.962, 1.694, 16.38], [7.805, 0.805, 12.459], [9.405, 1.874, 12.322]]}, "structure_after_r2SCAN": {"cell_angstrom": [10.5, 10.5, 29.0], "elements": "Si O O O O O Si O O O O O Si Si O Si O O O Si O O O Si O Si Si Si O O Si Si O Si Si Si O O O Si Si O Si O O Si O O O O O Si O Si O O O O Si O Si O Si O O O O O O O O O O O O O O O Hf Hf O O O O O Hf Hf Hf Hf O O O O O O O Hf O Hf Hf O Hf O Hf Hf O O O O O Hf O O O O O O Hf O O O Hf O O Hf Hf O Hf O O Hf O Hf Hf O Hf O O O O O O Hf Hf O O O O Al Nb O Al Al Al Al Al O O O O O O O O Nb O", "tags": "1101111100111111100001001000011101100010000010000010101010100010111001111112221212212121112122112122222122211121121221121211111222122122111222111111111111111111111111", "positions_angstrom": [[9.924, 2.906, 11.415], [9.559, 7.538, 14.253], [5.498, 1.942, 7.839], [4.624, 9.886, 11.099], [4.978, 7.43, 11.867], [3.427, 7.867, 9.932], [2.408, 6.711, 9.484], [0.96, 0.722, 15.304], [8.62, 5.064, 6.74], [3.021, 6.167, 8.046], [0.583, 3.906, 11.987], [8.686, 3.853, 10.94], [4.793, 8.399, 10.563], [6.054, 6.427, 12.458], [1.49, 8.957, 13.927], [8.826, 8.699, 15.421], [6.717, 5.572, 11.25], [2.45, 4.68, 5.836], [6.457, 4.384, 8.068], [3.416, 8.642, 6.3], [3.221, 0.674, 7.479], [8.355, 5.872, 9.24], [1.993, 8.897, 7.096], [6.089, 3.212, 7.017], [7.71, 8.129, 16.388], [8.752, 9.887, 7.362], [2.376, 6.126, 6.531], [6.188, 8.374, 7.851], [5.011, 3.895, 6.014], [3.957, 1.624, 9.939], [0.875, 7.453, 14.139], [4.711, 0.989, 11.214], [9.232, 0.253, 6.062], [8.259, 5.39, 10.766], [8.545, 6.437, 13.374], [0.744, 7.982, 7.623], [3.233, 3.182, 7.832], [9.786, 8.64, 7.534], [1.01, 7.474, 9.146], [7.53, 5.58, 7.855], [8.826, 3.444, 6.641], [0.48, 1.343, 7.679], [0.002, 1.269, 6.12], [3.533, 9.895, 5.27], [2.171, 5.612, 10.663], [3.462, 3.5, 6.233], [7.404, 2.807, 6.169], [4.726, 8.61, 7.234], [8.807, 0.345, 8.681], [3.287, 2.171, 5.326], [2.439, 9.232, 16.353], [3.953, 1.818, 8.381], [4.773, 8.032, 15.933], [2.821, 0.724, 5.873], [2.868, 4.602, 13.092], [9.991, 2.781, 5.713], [3.896, 1.5, 12.471], [9.069, 2.975, 8.183], [2.046, 10.095, 15.001], [6.768, 6.92, 7.433], [9.789, 1.638, 8.74], [0.836, 6.633, 6.693], [1.687, 5.104, 12.148], [7.237, 9.408, 7.187], [6.296, 1.404, 11.406], [10.455, 2.042, 10.143], [9.127, 6.255, 11.867], [3.229, 7.18, 5.619], [1.272, 0.677, 5.359], [8.181, 5.056, 14.106], [5.591, 5.249, 13.503], [6.007, 8.387, 9.475], [0.72, 4.792, 20.181], [8.682, 4.785, 20.342], [0.838, 1.291, 20.296], [9.811, 4.79, 23.928], [1.754, 4.796, 23.967], [7.322, 3.048, 22.159], [4.588, 9.846, 16.512], [0.606, -0.459, 23.548], [8.743, 1.358, 20.199], [9.848, 3.04, 21.971], [1.755, 8.29, 23.968], [5.822, 6.333, 18.032], [4.555, 4.802, 23.909], [9.9, -0.462, 19.798], [3.186, 8.295, 22.433], [9.986, 3.069, 19.874], [2.047, 4.73, 18.688], [6.154, 0.403, 14.0], [4.557, 1.302, 23.911], [0.516, 8.337, 19.17], [9.848, 6.542, 21.971], [4.597, 6.547, 21.951], [0.548, 0.316, 18.082], [5.918, 1.155, 19.727], [8.439, 4.798, 22.455], [3.537, 0.327, 14.865], [8.438, 1.298, 22.455], [0.606, 6.543, 23.55], [7.324, 6.55, 22.16], [5.847, -0.45, 23.543], [4.556, 8.299, 23.907], [1.384, 7.774, 17.354], [0.607, 3.042, 23.55], [2.068, -0.458, 22.15], [4.596, 3.045, 21.955], [8.277, -0.499, 18.562], [8.602, 3.222, 18.395], [3.393, 4.903, 20.208], [5.848, 3.049, 23.542], [8.035, 9.691, 11.804], [3.169, 6.66, 18.043], [6.996, 4.8, 23.972], [3.425, 1.28, 20.349], [2.07, 3.045, 22.153], [9.811, 8.298, 23.927], [7.336, 8.21, 18.482], [3.435, 0.123, 18.195], [1.757, 1.291, 23.967], [6.067, 8.095, 20.147], [5.848, 6.55, 23.54], [5.908, 4.808, 20.186], [0.602, 6.033, 18.051], [4.667, 6.656, 19.849], [7.281, 4.795, 18.773], [6.191, 0.77, 16.638], [3.187, 1.295, 22.436], [6.998, 1.301, 23.977], [7.32, -0.449, 22.161], [4.858, 2.979, 19.794], [6.995, 8.301, 23.973], [3.186, 4.797, 22.435], [4.689, 9.952, 19.83], [2.067, 6.545, 22.148], [8.438, 8.301, 22.454], [8.789, 8.27, 20.318], [8.467, 10.059, 14.615], [1.07, 6.452, 12.917], [4.595, -0.452, 21.954], [9.815, 1.292, 23.924], [9.846, -0.462, 21.968], [9.991, 6.537, 19.789], [7.438, 1.482, 18.266], [3.311, 2.977, 18.464], [5.577, 9.26, 18.144], [1.243, 6.876, 15.571], [3.468, 8.314, 20.289], [4.692, 1.403, 13.972], [2.065, 1.413, 18.849], [7.177, 7.295, 13.259], [4.521, 6.53, 16.749], [10.245, 0.36, 16.488], [7.416, 0.936, 15.335], [4.106, 4.545, 14.271], [6.813, 3.872, 14.112], [0.912, 2.991, 18.344], [10.164, 9.022, 16.337], [7.647, 2.396, 14.37], [5.105, 3.065, 14.444], [8.45, 6.475, 18.473], [3.992, 5.193, 15.85], [6.128, 3.181, 18.208], [8.724, 1.201, 16.619], [7.671, 0.674, 12.553], [9.267, 1.772, 12.356]]}, "run_times": ["melt and quench of 2 cells with the learned potential PET-MAD, 64 runs (166 atoms): 2,433 to 7,485 s each on 4 vCPUs (AMD EPYC, Intel Xeon).", "r²SCAN relaxation, 128 runs (166 atoms): 93 to 1,123 s each on 16 vCPUs (AMD EPYC, Intel Xeon).", "HSE06 single point, 4 runs (166 atoms): 483 to 681 s each on 16 vCPUs (AMD EPYC)."]}